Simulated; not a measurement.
{"formula": "Y3Pt2Ga9", "space_group": "Immm", "property": "vacancy", "of": {"defect": "Ga vacancy", "site": ["Ga", "2d", 0.5, 0, 0.5], "charge": 0}, "method": {"name": "r²SCAN supercell, relaxed in a fixed cell", "program": "dft", "known_error": "In 25 pure metals the vacancy's energy was 0.3 eV from the measured one on average and up to 1.1 eV off; no alloy or metallic compound was checked, and of magnetic compounds only two oxides, whose O vacancies were 0.3 and 0.9 eV too high."}, "notes": ["It is in a supercell of 56 atoms that repeats every 10.1 Å.", "In the compound the chemical potential of Ga is at most its element's, and wherever it is lower, the vacancy costs less by as much.", "An element's sites are numbered in the order in which the structure lists them.", "The values leave out spin–orbit coupling."], "values": {"formation_energy_with_its_atom_put_in_its_element_eV": 0.81, "element_as": "α-Ga (space group Cmce)", "change_of_net_moment_muB": 0.0}, "structure": {"cell": {"a": 4.184, "b": 9.99, "c": 12.248}, "sites": [["Y", "2a", 0, 0, 0], ["Y", "4i", 0, 0, 0.3233], ["Pt", "4h", 0, 0.2287, 0.5], ["Ga", "2d", 0.5, 0, 0.5], ["Ga", "8l", 0, 0.2794, 0.1292], ["Ga", "8l", 0, 0.3748, 0.3312]], "relaxed_in": "r²SCAN", "starting_structure": "a calculated one from the Materials Project"}, "ground_state": {"method": "r²SCAN", "program": "dft", "energy_above_hull_meV_per_atom": 11, "magnetic_order": "none"}, "notes_on_the_results": {"notes": ["Of the sites that DFT relaxed, the cheapest is Ga1.", "The atom was taken from Ga2, but on relaxing, a neighbour on Ga1 moves into its place.", "The final run's finer k-points raised the vacancy's energy by 0.10 eV, which is included. The vacancy is set against the supercell relaxed without it, which lies 0.15 eV under the undistorted crystal. A learned potential (PET-OMat) gave DFT its first guesses, and found no other low minimum by pushing the atoms around this vacancy. From the undistorted crystal, DFT reached the same energy. Also relaxed: a starting structure on Ga1, 0.05 eV higher (its largest move is Ga's 0.27 Å); Ga3 from the undistorted crystal, 0.60 eV higher (its largest move is Ga's 0.45 Å and its shortest new contact is Ga–Pt at 2.68 Å); Ga3 from a pushed guess, 0.65 eV higher (its largest move is Ga's 0.47 Å). Part of that comparison is only on the relaxation's coarser k-points."]}, "run_times": {"this_property": ["The learned potential PET-OMat, relaxations of a supercell with a vacancy (55 atoms, 3 defect positions): 2.0 min on 16 vCPUs (AMD EPYC).", "r²SCAN relaxation in a fixed cell, 7 runs (18 k-points): from 54 s (55 atoms, 6 steps) to 88 s (55 atoms, 12 steps) on 16 vCPUs, summing to 8.2 min.", "r²SCAN single point, 19 runs: from 18 s (55 atoms, 18 k-points) to 7.7 min (56 atoms, 144 k-points) on 16 vCPUs, summing to 29 min.", "r²SCAN single point (14 atoms, 72 k-points): 10 s on 4 vCPUs (AMD EPYC).", "Together these used 11 vCPU-hours.", "Its runs, timed or not, include those on the perfect crystal, but not any shared ones behind its element's energy."]}}